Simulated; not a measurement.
{"formula": "CsLiPaTe3", "space_group": "P2_1/m", "property": "electric field gradients and quadrupole couplings", "method": {"name": "r²SCAN+rVV10", "program": "dft", "known_error": "In our tests on 74 crystals, none a known magnet or with a U, 83 quadrupole couplings lay typically 10% from the measured ones, but small ones can be far off, and in four salts with nearly degenerate d orbitals Fe's Mössbauer splittings were mostly 1.6 to 3 times too large."}, "notes": ["The gradients are for atoms at rest. Vzz is the tensor's principal value of largest size. A coupling is the size of eQVzz/h, for the isotope's tabulated quadrupole moment Q (Stone, IAEA, INDC(NDS)-0833, 2021). A site's number counts its element's sites in the structure's order.", "Spin–orbit coupling is left out, which can move the gradients at and beside Pa and Te. In our tests it moved some heavy elements' by next to nothing, and Bi's in Bi₂Se₃ by over half.", "The gradients are those of the magnetic state, whose order, uneven filling of the orbitals or slight distortion can give a site a gradient or an asymmetry that the structure's symmetry forbids. Where it makes a site's atoms differ, the largest is given. An NQR line leaves out the hyperfine field of that order, which would split it.", "The remaining notes are on the crystal's structure and ground state.", "Few compounds of Pa have been made, so a missing competing phase is likelier than usual.", "A partly filled 5f shell has several states in r²SCAN, and a calculation can end in one that is up to 0.1 eV per atom above the lowest, with another gap and another ranking of the magnetic orders.", "With moments on an open 5f shell, the gap in r²SCAN+rVV10 was typically one to two thirds of HSE06's in our tests, both without spin–orbit coupling, which may narrow them.", "With spin–orbit coupling a gap in r²SCAN+rVV10 is usually too narrow, so it needn't be nearer the real one than the gap without.", "r²SCAN+rVV10 can choose the wrong magnetic order, or give one to a crystal that really has none."], "caution": "Some of these results are doubtful; see the notes after them.", "values": {"sites": {"Cs": {"Vzz_1e21_V_per_m2": -3.53, "asymmetry": 0.55, "isotope": "133Cs", "quadrupole_coupling_size_MHz": 0.293, "highest_NQR_line_MHz": 0.061}, "Li": {"Vzz_1e21_V_per_m2": -0.033, "asymmetry": 0.97, "Vzz_axis": "along b", "isotope": "7Li", "quadrupole_coupling_size_MHz": 0.032, "highest_NQR_line_MHz": 0.019}, "Pa": {"Vzz_1e21_V_per_m2": null}, "Te1": {"Vzz_1e21_V_per_m2": 2.04, "asymmetry": 0.93}, "Te2": {"Vzz_1e21_V_per_m2": -1.9, "asymmetry": 0.8}, "Te3": {"Vzz_1e21_V_per_m2": 4.24, "asymmetry": 0.98}}}, "structure": {"cell": {"a": 10, "b": 4.583, "c": 10.658, "beta": 109.04}, "sites": [["Cs", "2e", 0.2165, 0.25, 0.2628], ["Li", "2e", 0.079, 0.25, 0.5987], ["Pa", "2e", 0.6837, 0.25, 0.1526], ["Te", "2e", 0.1197, 0.25, 0.8729], ["Te", "2e", 0.53, 0.25, 0.8437], ["Te", "2e", 0.7909, 0.25, 0.4503]], "relaxed_in": "r²SCAN+rVV10", "starting_structure": "a calculated one from the Alexandria database"}, "ground_state": {"method": "r²SCAN+rVV10", "program": "dft", "energy_above_hull_meV_per_atom": 5, "magnetic_order": "antiferromagnetic"}, "notes_on_the_results": {"notes": ["In 10²¹ V/m², Vzz comes out as +8.65 (asymmetry 0.93) at Pa. That isn't given as a value, since the f shell may be partly filled, and this calculation can't be relied on for which of its orbitals are filled.", "Where the asymmetry is near 1, Vzz's sign and axis say little.", "The remaining notes are on the crystal's structure and ground state.", "The ground state's moments on protactinium are the spins alone, without the orbital moments that spin–orbit coupling brings. The real moments on protactinium, and their order, may be quite different, or they may vanish.", "The ground state's band edges weren't searched for again with spin–orbit coupling, so its gap with that may be too wide."]}, "run_times": {"this_property": ["r²SCAN+rVV10 single point with electric field gradients (24 atoms, 48 k-points, spin-polarised): 7.8 min on 16 vCPUs (Intel Xeon)."]}}